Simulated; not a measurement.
{"formula": "NbSe2", "space_group": "P6_3/mmc", "property": "electron–phonon coupling and superconductivity", "method": {"name": "An attempt at harmonic phonons and their coupling to the electrons by linear response in r²SCAN, without spin–orbit coupling", "program": "dft", "known_error": "In our tests, several metals that have been made had an imaginary phonon in PBEsol, and of the 48 that didn't, three had one in r²SCAN."}, "notes": ["The run wasn't on the structure given, but on the one to which it relaxes again in r²SCAN without dispersion forces or moments.", "The remaining notes are on the crystal's structure and ground state.", "r²SCAN+rVV10 can give a metal moments that are too large, or that the real one lacks, and can choose the wrong order."], "caution": "The crystal's structure or ground state is in some doubt; see the notes after the results.", "structure": {"cell": {"a": 3.475, "c": 12.811}, "sites": [["Nb", "2b", 0, 0, 0.25], ["Se", "4f", "1/3", "2/3", 0.12]], "relaxed_in": "r²SCAN+rVV10", "starting_structure": "a measured one from the Crystallography Open Database"}, "values": {"electron_phonon_coupling_lambda": null, "superconducting_temperature_K": null}, "measured": ["The measured electron–phonon coupling is 0.79, by McMillan's formula from the critical temperature (assessed by Klimczuk et al., arXiv:1512.04144, 2015).", "The measured superconducting critical temperature is 7.25 K, by electrical resistivity, on a single crystal (Cho et al., Nature Communications, 2018).", "The measured Sommerfeld coefficient is 19.09 mJ/K² per mole of formula units, from 0.6 to 10 K, by relaxation calorimetry, on a single crystal (Huang et al., arXiv:0712.2939, 2007).", "The coupling isn't measured directly. It is fitted to a tunnelling spectrum, or worked out from the critical temperature with an assumed Coulomb repulsion.", "A measured coefficient includes the enhancement of the electrons' mass by phonons and by spin fluctuations."], "ground_state": {"method": "r²SCAN+rVV10", "program": "dft", "energy_above_hull_meV_per_atom": 0, "magnetic_order": "ferromagnetic", "kind_of_order_is_decided_in_this_method": false}, "notes_on_the_results": {"notes": ["No value is given. The ground state has moments, which a run in PBEsol didn't keep, and this calculation is of the crystal without them.", "In r²SCAN it has an imaginary harmonic phonon, of 9.3i meV at q = (0.5, 0, 0) in the reciprocal axes of the cell that is given. The crystal may distort, or be held by its atoms' own motion, or the functional may be wrong. In that phonon, Nb has 69% of the atoms' mean square displacement and Se 31%. That displacement is 72% in the plane of a and b and 28% along c. Of the mean square motion between Nb and its nearest neighbours (Se), 5% is along the bonds and the rest across them. The run stops at the first phonon past about 2.5i meV, so any that it hadn't reached may be more strongly imaginary.", "The remaining notes are on the crystal's structure and ground state.", "The magnetic order is undecided, since the lowest states are too close to rank with confidence.", "The gap depends on the order: in r²SCAN+rVV10 and on the same k-points, another state, with opposed spins and no net moment, has a gap of 0.22 eV."]}, "run_times": {"this_property": ["r²SCAN single point (6 atoms, 98 k-points): 7 s on 4 vCPUs (AMD EPYC).", "r²SCAN relaxation (6 atoms, 363 k-points, 6 steps): 15 s on 4 vCPUs (AMD EPYC).", "r²SCAN relaxation (6 atoms, 784 k-points, 6 steps): 9 s on 16 vCPUs (AMD EPYC).", "r²SCAN DFPT electron–phonon coupling with its ground state, Boltzmann resistivity and Eliashberg equations, stopped early after an imaginary phonon (6 atoms, 432 k-points, 16-point q-mesh): 5.7 min on 60 vCPUs (Intel Xeon).", "Together these used 5.7 vCPU-hours."]}}